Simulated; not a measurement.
{"formula": "ThCl4", "space_group": "I4_1/a", "property": "lattice thermal conductivity", "of": {"temperature_K": 600}, "method": {"name": "the phonons' Boltzmann equation with three-phonon, four-phonon and isotope scattering, and wave-like tunnelling between branches, on forces from r²SCAN+rVV10", "program": "The DFT code, phono3py 4.13 and FourPhonon 1.3, with our own scripts for the force constants", "known_error": "In our test of r²SCAN near 300 K on 7 crystals with such strongly damped phonons, it was typically a factor of 1.4 from the measured value, and mostly too low."}, "notes": ["The conductivity is a mean over directions, for the perfect lattice as it is at 0 K, whether or not that survives to this temperature.", "The force constants were fitted to the forces in 128 randomly displaced supercells, with Born charges found by perturbation theory with r²SCAN.", "The strongest bonds set the cubic forces' share, which says little of a loosely held atom.", "The carriers' medians are weighted by the heat that each mode carries, and that of the free path needn't be the product of the other two. These medians follow whichever modes still carry the heat, so more scattering can raise them.", "Branches are counted from the lowest at each wavevector.", "The phonons' mesh has 810 wavevectors, and a listed mode's share of the heat is that of all its equivalent wavevectors together. The modes nearest Γ also stand for the longer waves that the mesh misses, so their shares, and those of the lowest frequencies, depend on the mesh.", "Tunnelling between branches is in the conductivity, and is left out of the shares of the heat and of the medians.", "Wavevectors q are in the reciprocal axes of the conventional cell.", "The vibrations are calculated without spin–orbit coupling, which can shift them with such heavy atoms.", "The remaining notes are on the crystal's structure and ground state.", "The gap of a halide in r²SCAN+rVV10 is typically 25 to 35% too narrow, by our tests."], "caution": "Some of these results are doubtful; see the notes after them.", "structure": {"origin_choice": 2, "cell": {"a": 6.379, "c": 12.963}, "sites": [["Th", "4a", 0, 0.25, 0.125], ["Cl", "16f", 0.1624, 0.0266, 0.2981]], "relaxed_in": "r²SCAN+rVV10", "starting_structure": "a calculated one from the Materials Project"}, "values": {"conductivity_W_per_m_K": 1.0, "conductivity_by_axis_W_per_m_K": {"a": 0.79, "b": 0.79, "c": 1.5}, "isotopically_pure_conductivity_W_per_m_K": 1.0, "conductivity_in_100_nm_grains_W_per_m_K": 0.81, "conductivity_by_axis_within_one_100_nm_grain_W_per_m_K": {"a": 0.62, "b": 0.62, "c": 1.2}, "frequency_below_which_heat_is_carried_in_100_nm_grains_cm-1": {"50%": 32, "90%": 97}, "percent_of_heat_by_the_lowest_three_branches_in_100_nm_grains": 80, "lattice_thermal_diffusivity_mm2_per_s": 0.66, "isochoric_heat_capacity_MJ_per_m3_K": 1.55, "heat_carriers": {"median_free_path_nm": 18, "median_speed_km_per_s": 1.9, "median_lifetime_ps": 9.1, "percent_of_heat_capacity_that_carries_half_the_heat": 0.6}, "frequency_below_which_heat_is_carried_cm-1": {"50%": 29, "90%": 82}, "percent_of_heat_by_frequency_cm-1": {"0 to 20": 30, "20 to 40": 40, "40 to 60": 14, "60 to 80": 5, "80 to 100": 3, "100 to 120": 2, "120 to 140": 1, "over 140": 4}, "percent_of_heat_by_branch": {"1": 32, "2": 18, "3": 35, "4": 3, "5": 2, "6": 2, "7 to 30": 8}, "modes_that_carry_the_most_heat": [{"branch": 3, "at": "q = (1/9, 0, 1/5)", "equivalent_wavevectors": 8, "frequency_cm-1": 29, "speed_km_per_s": 3.8, "lifetime_ps": 14, "percent_of_heat": 5.6}, {"branch": 1, "at": "q = (1/9, 0, 0)", "equivalent_wavevectors": 4, "frequency_cm-1": 6, "speed_km_per_s": 1.9, "lifetime_ps": 68, "percent_of_heat": 4.6}, {"branch": 3, "at": "q = (1/9, 0, 0)", "equivalent_wavevectors": 4, "frequency_cm-1": 18, "speed_km_per_s": 3.0, "lifetime_ps": 28, "percent_of_heat": 4.5}, {"branch": 3, "at": "q = (0, 0, 1/5)", "equivalent_wavevectors": 2, "frequency_cm-1": 23, "speed_km_per_s": 4.4, "lifetime_ps": 31, "percent_of_heat": 4.5}, {"branch": 3, "at": "q = (1/9, 1/9, 1/5)", "equivalent_wavevectors": 8, "frequency_cm-1": 32, "speed_km_per_s": 3.5, "lifetime_ps": 9.1, "percent_of_heat": 2.9}, {"branch": 1, "at": "q = (1/9, 0, 1/5)", "equivalent_wavevectors": 8, "frequency_cm-1": 11, "speed_km_per_s": 1.8, "lifetime_ps": 31, "percent_of_heat": 2.9}, {"branch": 1, "at": "q = (1/9, 1/9, 0)", "equivalent_wavevectors": 4, "frequency_cm-1": 15, "speed_km_per_s": 2.6, "lifetime_ps": 27, "percent_of_heat": 2.7}, {"branch": 2, "at": "q = (1/9, 0, 1/5)", "equivalent_wavevectors": 8, "frequency_cm-1": 16, "speed_km_per_s": 2.0, "lifetime_ps": 22, "percent_of_heat": 2.5}], "heat_capacity_weighted_anharmonic_linewidth_percent_of_frequency": 6.1, "cubic_forces_at_classical_thermal_displacements_percent_of_harmonic": 24, "four_phonon_percent_of_heat_carrying_phonons_scattering": 13, "tunnelling_percent_of_conductivity": 18}, "ground_state": {"method": "r²SCAN+rVV10", "program": "dft", "energy_above_hull_meV_per_atom": 0, "magnetic_order": "none"}, "notes_on_the_results": {"notes": ["The conductivity would be 12% higher without four-phonon scattering, and unchanged in the relaxation-time approximation.", "Our own correction for the longest sound waves, which phono3py's mesh samples poorly, gives 13% of the conductivity.", "The grains' walls are taken to scatter every phonon. The conductivity in grains includes 0.18 W/(m K) of tunnelling, which was calculated again with the walls' scattering added to the modes' widths. The values by axis within one grain include tunnelling.", "Tunnelling isn't calculated again for the mean values without four-phonon scattering and with one isotope of each element, but is held at 0.18 W/(m K).", "By the fitted force constants, the lowest optical mode at Γ is 83 cm⁻¹, moving the atoms mostly perpendicular to c, with 68% of its kinetic energy on Th and 32% on Cl; and the lowest mode of the waves that double the cell, at q = (1/2, 0, 1/2), is 28 cm⁻¹, moving the atoms mostly perpendicular to c, with 69% of its kinetic energy on Th and 31% on Cl. Under 40 cm⁻¹ the fit can be off by tens of cm⁻¹, and can hide a weak instability. A mode can be low because its atoms are heavy, so these shares needn't show which atom is held most loosely.", "At 600 K its phonons are strongly damped. Heat then also shifts their frequencies, which is left out, and can change the value by a third or more.", "A separate calculation of its harmonic spectrum, by frozen waves, found no imaginary mode at its own wavevectors."]}, "run_times": {"this_property": ["Drawing of randomly displaced supercells: 1 s on 4 vCPUs (AMD EPYC).", "r²SCAN+rVV10 single point, 30 runs: from 9 s (50 atoms, 4 k-points) to 20 s (50 atoms, 9 k-points) on 16 vCPUs (AMD EPYC), summing to 6.0 min.", "r²SCAN+rVV10 single point, 102 runs: from 10 s (30 atoms, 2 k-points) to 33 s (40 atoms, 4 k-points) on 4 vCPUs (AMD EPYC), summing to 36 min.", "r²SCAN DFPT permittivity and Born charges with their ground state (10 atoms, 32 k-points, further k-points of its own for the field's response): 12 s on 16 vCPUs (AMD EPYC).", "phono3py and FourPhonon, phonon Boltzmann transport with three-phonon scattering and randomly sampled four-phonon processes, after a fit of force constants to given forces (10 atoms, 810 three-phonon q-points): 2.5 min on 16 vCPUs (AMD EPYC).", "Together these used 4.7 vCPU-hours."]}}